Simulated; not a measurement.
{"formula": "MnPd3Ga2", "space_group": "P4/mmm", "property": "plasma frequency and Fermi velocity", "method": {"name": "r²SCAN", "program": "The DFT code and BoltzTraP2 26.3.1", "known_error": "In our tests on 28 metals, its plasma frequencies missed the measured ones by 13% in the median and were mostly too high, most of all in the magnets Fe and FeSn, at 1.7 and 2.6 times the measured."}, "notes": ["BoltzTraP2 interpolated the bands from 741 irreducible k-points. The sums over the Fermi surface are at 300 K, without spin–orbit coupling. The plasma frequency is Drude's, unscreened. All electrons are taken to have one mean free path λ, which isn't calculated. Correlations that make electrons heavier are left out.", "These are the figures of the magnetic order that is given, and can change much with that order.", "The remaining notes are on the crystal's structure and ground state.", "r²SCAN can give a metal moments that are too large, or that the real one lacks, and can choose the wrong order."], "values": {"plasma_frequency_eV": 4.95, "rms_fermi_velocity_1e5_m_per_s": 6.04, "resistivity_times_mean_free_path_1e-16_ohm_m2": 13.3, "lowest_plasma_frequency_eV": 3.41, "highest_plasma_frequency_eV": 5.56, "resistivity_times_mean_free_path_along_best_axis_1e-16_ohm_m2": 10.5, "resistivity_times_mean_free_path_along_worst_axis_1e-16_ohm_m2": 28.9}, "structure": {"cell": {"a": 2.998, "c": 9.782}, "sites": [["Mn", "1a", 0, 0, 0], ["Pd", "1d", 0.5, 0.5, 0.5], ["Pd", "2h", 0.5, 0.5, 0.1792], ["Ga", "2g", 0, 0, 0.3357]], "relaxed_in": "r²SCAN", "starting_structure": "a calculated one from the Alexandria database"}, "ground_state": {"method": "r²SCAN", "program": "dft", "energy_above_hull_meV_per_atom": 58, "magnetic_order": "antiferromagnetic"}, "notes_on_the_results": {"notes": ["The plasma frequency is 5.56 eV in the ab plane and 3.41 along c, with a root mean square of 4.95. On their own k-mesh, these sums have 0.38 states per eV and atom at the Fermi level.", "The resistivity times λ is 10.5 × 10⁻¹⁶ Ω m² in the ab plane and 28.9 along c, with a harmonic mean of 13.3."]}, "run_times": {"this_property": ["r²SCAN single point with band energies, 8 runs (12 atoms, 512 k-points, spin-polarised): from 20 s (bands at 60 k-points) to 71 s (bands at 320 k-points) on 16 vCPUs (Intel Xeon), summing to 6.6 min.", "BoltzTraP2, band interpolation and Boltzmann transport, 4 runs (12 atoms, 14 bands): from 9 s (60 irreducible k-points) to 16 s (741 irreducible k-points) on 4 vCPUs (AMD EPYC), summing to 48 s.", "Together these used 1.8 vCPU-hours."]}}